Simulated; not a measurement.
{"stack_from_the_bottom_up": "NiSi(010) | about 7.5 B atoms per nm² | NiSi(010)", "subject": "The electrical resistance and the adhesion of a join that holds foreign atoms, such as an etch, a precursor or the air leaves, as at the floor of a via in a chip's wiring.", "series": ["Conductors on both sides of about 7.5 B atoms per nm² (what changes is the conductor)", "About 7.5 foreign atoms per nm² between two crystals of NiSi(010) (what changes is their element)"], "method": {"structure": "Plane-wave PAW r²SCAN in our DFT code, at 0 K, with a smooth cutoff centred on 480 eV and no spin–orbit coupling. The slab has 122 atoms and 57 Å², with vacuum beyond it and a dipole correction. Its crystals share one plane lattice, at which each bulk was relaxed along the normal. Each lead's outer planes keep that bulk's spacing, and the upper ones move as one block. The rest was relaxed with 14 k-points in the plane and 0.2 eV of Gaussian smearing, without spin.", "search": "The learned potentials PET-MAD-XS and PET-MAD proposed forms, in 1,575 relaxations and short anneals. Those varied each crystal's translation and twin, the foreign atoms' places, those of a compound's unlike atoms, and the number of each lead's atoms at its face (by whole formula units), which come from or go to its bulk. 2 of 4 independent searches ended within 0.01 J/m² of PET-MAD's lowest. r²SCAN relaxed 12 forms, and the lowest that kept both leads' crystals whole is given. The faces, their orientation and the repeat were chosen, and the foreign atoms were kept at the join and from forming a gas's molecules, so their loss wasn't tried.", "resistance": "Landauer transmission at zero bias between two semi-infinite perfect crystals, from plane-wave PAW DFT in our DFT code, in r²SCAN, PBEsol and LAK (the meta-GGA of Lebeda, Aschebrock and Kümmel), all on one structure. The junction's potential comes from a slab of 218 atoms, with about 15 Å or more of each crystal, k-points that span 38 Å or more, a Gaussian smearing of 0.1 eV and no search for lower electronic states. Each crystal's potential comes from a bulk run of its own. The plane waves fade out smoothly around 480 eV in r²SCAN, 360 eV in PBEsol and 570 eV in LAK. The conductance per area, G, is averaged over the electrons' energies at 300 K, with the atoms at rest, and is summed over 74 inequivalent k-points in r²SCAN, on a fixed mesh of 12×12. With G₁ and G₂ the perfect crystals' ballistic conductances, the specific resistance is 1/G − (1/G₁ + 1/G₂)/2, a formula that takes the arriving electrons' directions to be randomised. 1 fΩ m² is 10⁻¹⁵ Ω m².", "adhesion": "The work of separation is the least that was found for a cut at the join, with the foreign atoms free to take any place on either face, so a fast crack may need more. The leads' atoms only relax after each such move, though that can rebuild a face. None comes from or goes to the bulk on parting, so the faces keep any vacancies of the join. The potentials relaxed 745 partings, and r²SCAN their best 6. Those came from two independent searches, whose works differed by 0.02 J/m² (0.6%). They tried other places for the foreign atoms only in cuts that ran among them or within about a plane of the nearest, though then from any depth, and only relaxed the other cuts. Each half keeps the stack's plane lattice, and was shaken and relaxed by r²SCAN, with no other search for reconstructions. The energies are single points with 30 k-points and 0.15 eV of smearing, extrapolated to none, each with a search for lower electronic states, which tries other magnetic orders in r²SCAN only. PBEsol and RPBE use r²SCAN's structures, scaled evenly to their own mean volume of the two leads."}, "checks_and_errors": {"resistance": "This method missed its lab check. On sharp joins of 27 pairs of elemental metals, the main method differed from the resistances measured in cold, mostly sputtered multilayers by a factor of 1.8 on average, with 16 too high, and several off by over threefold. A magnet counted by a quarter of the sum of its two spins' resistances. Without the 4 pairs that mix most in those samples the mean factor was 1.6. Where two pairs' measurements differ by over 75%, it ordered them rightly 83% of the time. Through a layer of h-BN it was many orders of magnitude under the one measurement, whose transferred sheet may not have been in clean contact. We found no usable measurement for a conducting liner, a residue or a compound's join. As a second code, SIESTA with TBtrans repeated 88 of our smaller junctions in PBEsol, on the same structures and by the same formula. Of those, 53 had a liner or residue, and 81 were drawn at random. It gave no result on 2 more. It hadn't finished 2 more. Our DFT code's whole resistance differed from SIESTA's by a median 1.9%, and by at most 17%.", "adhesion": "Works of adhesion missed our lab check, on 12 similar pairs, nearly all with Cu. Clean cells at 0 K differed from the measurements, most of which were made hot, by 99% of their size on average (10 too high).", "our_tests_of_these_stacks": "In 12 stacks, longer leads with refined k-points moved the resistance by under 4%, but by 9% through graphene. In eight, denser k-points moved the work by under 1%. The structure is far less sure. Nearly tied forms have differed twofold in resistance. In ten such joins a repeat of 1.6 to 2 times the area, with nearly the same amount, changed the resistance by a median 11% and by up to 33%. It changed the work by a median 11% and by up to 43%, except that the weakest join's doubled. Those changes include any misses of the searches. In 12 drawn at random, a search of twice the effort from another seed ended over 0.01 J/m² lower twice and higher twice, by up to 0.09 J/m² (about 4% of a typical work). ", "limits": "A join with foreign atoms is in the lowest form that was found with the conductors' faces free to rearrange, and not as a process would leave it. Leads of one conductor are aligned or twinned, so their clean join has no ordinary grain boundary and little or no resistance, whereas two conductors' has its own. The repeat is too small for wide islands. Semilocal functionals can make an oxide or a halide conduct too well."}, "layers_in_r²SCAN": {"lower NiSi": {"crystal": "MnP type", "axes_of_its_indices_A": [5.1, 3.3, 5.6], "surface_cells": 2, "principal_strains_in_the_plane_percent": [0.0, 0.0], "strain_along_the_normal_percent": 0.0}, "B": {"atoms": {"B": 4}, "atoms_per_nm2": 7.0, "range_of_their_heights_A": 0.0}, "upper NiSi": {"crystal": "MnP type", "axes_of_its_indices_A": [5.1, 3.3, 5.6], "surface_cells": 2, "principal_strains_in_the_plane_percent": [0.0, 0.0], "strain_along_the_normal_percent": 0.0, "least_angle_between_its_closest_rows_and_those_of_the_crystal_below_deg": 0}, "the_conductor's_atoms_at_the_join_beyond_two_perfect_faces": 6}, "resistance": {"by_method": {"r²SCAN": {"specific_resistance_fOhm_m2": 1.61, "conductance_per_fOhm_m2": 0.2934, "perfect_crystal's_ballistic_conductance_per_fOhm_m2": 0.557, "percent_of_channels_reflected": 47.4, "change_in_the_resistance_on_every_other_k_point_percent": -0.4}, "PBEsol": {"specific_resistance_fOhm_m2": 1.59, "conductance_per_fOhm_m2": 0.2992, "perfect_crystal's_ballistic_conductance_per_fOhm_m2": 0.569, "percent_of_channels_reflected": 47.5, "change_in_the_resistance_on_every_other_k_point_percent": -0.9}, "LAK": {"specific_resistance_fOhm_m2": 1.62, "conductance_per_fOhm_m2": 0.2916, "perfect_crystal's_ballistic_conductance_per_fOhm_m2": 0.554, "percent_of_channels_reflected": 47.4, "change_in_the_resistance_on_every_other_k_point_percent": -1.4}}, "range_across_methods_as_percent_of_their_mean": 2.4, "what_it_adds_to_a_via_of_10_by_10_nm_in_r²SCAN_ohm": 16.1}, "adhesion": {"the weakest cut": {"work_of_separation_J_m2": {"r²SCAN": 3.43, "PBEsol": 3.77, "RPBE": 2.77}, "B_atoms_on_each_half": {"lower": 0, "upper": 4}, "outer_layers_of_each_relaxed_half_ending_at_its_face": {"lower": "4 Ni + 4 Si / 4 Ni + 4 Si / 4 Ni + 4 Si", "upper": "4 Ni + 4 Si / 4 Ni + 4 Si / 4 B + 3 Ni + 3 Si (over 0.9 Å)"}, "work_functions_of_the_parted_faces_in_r²SCAN_eV": {"lower half": 4.85, "upper half": 4.95}}}, "other_low_forms": [{"r²SCAN_energy_over_the_given_form_J_m2": 0.004, "the_conductor's_atoms_at_the_join_beyond_two_perfect_faces": -2, "r²SCAN_specific_resistance_fOhm_m2": 1.62}, {"r²SCAN_energy_over_the_given_form_J_m2": 0.134, "the_conductor's_atoms_at_the_join_beyond_two_perfect_faces": -2, "r²SCAN_specific_resistance_fOhm_m2": 0.852}], "with_copper_for_comparison": {"Cu(111) | about 7.5 B atoms per nm² | Cu(111)": {"specific_resistance_fOhm_m2": {"r²SCAN": 0.353, "PBEsol": 0.345, "LAK": 0.369}, "work_of_separation_J_m2": {"r²SCAN": 2.71, "PBEsol": 2.92, "RPBE": 1.92}, "notes": ["On parting, 10 Cu of the leads moved by over 1 Å (up to 1.4), and the work includes whatever that rebuilding gains."]}}, "bonds_and_charges_in_r²SCAN": {"B": {"its_atoms": {"B": {"atoms": 4, "mean_bader_charge_e": -0.59}}, "their_neighbours": {"B-B": {"shortest_A": 1.65, "within_2.02_A": {"for_each_atom": 2.5, "mean_A": 1.72}}, "B-Si": {"shortest_A": 2.05, "within_2.34_A": {"for_each_atom": 1.5, "mean_A": 2.1}}, "B-Ni": {"shortest_A": 1.92, "within_2.57_A": {"for_each_atom": 1.8, "mean_A": 2.08}}}, "the_leads'_atoms_within_its_range_of_heights": {"Ni": {"atoms": 3, "mean_bader_charge_e": -0.38}, "Si": {"atoms": 3, "mean_bader_charge_e": 0.68}}, "the_leads'_atoms_that_it_touches_beyond_that_range": {"Si": {"atoms": 4, "mean_bader_charge_e": 0.82}, "Ni": {"atoms": 4, "mean_bader_charge_e": -0.48}}}, "the leads' deeper relaxed planes": {"lower NiSi": {"Si": {"atoms": 12, "mean_bader_charge_e": 0.53}, "Ni": {"atoms": 12, "mean_bader_charge_e": -0.53}}, "upper NiSi": {"Ni": {"atoms": 12, "mean_bader_charge_e": -0.53}, "Si": {"atoms": 12, "mean_bader_charge_e": 0.53}}}, "net_bader_charge_e_per_nm2": {"B": -4.2}}, "notes": ["From the bottom up, the repeat's layers of atoms around the B are 4 Ni + 4 Si / 4 Ni + 4 Si / 4 B + 3 Ni + 3 Si / 4 Ni + 4 Si / 4 Ni + 4 Si, with 1.7, 1.7, 1.7 and 1.7 Å between their mean heights. Those foreign atoms have 5 bonds to each other. The plane there that the fewest bonds between the leads' atoms cross has 68% as many as in the lower crystal, counting a bond as fading from 2.33 to 2.6 Å."], "structure": {"about": "The relaxed slab. Its first 24 atoms and its next 24 are perfect crystal, which the lower and the upper lead continue.", "cell_A": [[7.5596, 0.0, 0.0], [0.6488, 7.5317, 0.0], [0.0, 0.0, 37.0]], "atoms_A": [["Si", 5.683, 3.921, 9.844], ["Si", 1.579, 0.156, 9.844], ["Si", 6.043, 0.783, 9.844], ["Si", 2.587, 4.549, 9.844], ["Ni", 2.607, 2.285, 9.844], ["Ni", 6.711, 6.051, 9.844], ["Ni", 4.482, 7.474, 9.844], ["Ni", 0.378, 3.708, 9.844], ["Si", 4.123, 1.502, 8.172], ["Si", 0.668, 5.268, 8.172], ["Si", 5.132, 5.895, 8.172], ["Si", 1.027, 2.13, 8.172], ["Ni", 6.333, 2.343, 8.172], ["Ni", 2.878, 6.109, 8.172], ["Ni", 0.0, 0.0, 8.172], ["Ni", 4.104, 3.766, 8.172], ["Si", 5.683, 3.921, 6.5], ["Si", 1.579, 0.156, 6.5], ["Si", 6.043, 0.783, 6.5], ["Si", 2.587, 4.549, 6.5], ["Ni", 2.607, 2.285, 6.5], ["Ni", 6.711, 6.051, 6.5], ["Ni", 4.482, 7.474, 6.5], ["Ni", 0.378, 3.708, 6.5], ["Ni", 6.709, 6.049, 26.631], ["Ni", 2.605, 2.283, 26.631], ["Ni", 0.376, 3.706, 26.631], ["Ni", 4.48, 7.472, 26.631], ["Si", 1.578, 0.154, 26.631], ["Si", 5.682, 3.92, 26.631], ["Si", 2.586, 4.547, 26.631], ["Si", 6.041, 0.781, 26.631], ["Ni", 2.876, 6.107, 28.303], ["Ni", 6.332, 2.341, 28.303], ["Ni", 4.103, 3.764, 28.303], ["Ni", -0.001, -0.002, 28.303], ["Si", 0.667, 5.266, 28.303], ["Si", 4.122, 1.5, 28.303], ["Si", 1.026, 2.128, 28.303], ["Si", 5.13, 5.894, 28.303], ["Ni", 6.709, 6.049, 29.975], ["Ni", 2.605, 2.283, 29.975], ["Ni", 0.376, 3.706, 29.975], ["Ni", 4.48, 7.472, 29.975], ["Si", 1.578, 0.154, 29.975], ["Si", 5.682, 3.92, 29.975], ["Si", 2.586, 4.547, 29.975], ["Si", 6.041, 0.781, 29.975], ["Si", 5.741, 3.914, 16.465], ["Si", 1.604, 0.145, 16.502], ["Si", 6.08, 0.797, 16.575], ["Si", 2.6, 4.515, 16.472], ["Ni", 2.55, 2.239, 16.385], ["Ni", 6.712, 6.047, 16.536], ["Ni", 3.904, 0.082, 16.712], ["Ni", 0.418, 3.725, 16.537], ["Si", 4.136, 1.496, 14.881], ["Si", 0.673, 5.262, 14.854], ["Si", 5.117, 5.952, 14.898], ["Si", 0.994, 2.095, 14.808], ["Ni", 6.337, 2.339, 14.849], ["Ni", 2.879, 6.128, 14.836], ["Ni", 8.187, 7.512, 14.844], ["Ni", 4.115, 3.778, 14.841], ["Si", 5.686, 3.94, 13.183], ["Si", 1.578, 0.152, 13.174], ["Si", 6.03, 0.783, 13.178], ["Si", 2.587, 4.544, 13.177], ["Ni", 2.612, 2.279, 13.173], ["Ni", 6.707, 6.054, 13.196], ["Ni", 4.487, 7.479, 13.181], ["Ni", 0.378, 3.708, 13.176], ["Si", 4.126, 1.505, 11.507], ["Si", 0.667, 5.271, 11.51], ["Si", 5.134, 5.897, 11.515], ["Si", 1.028, 2.129, 11.51], ["Ni", 6.33, 2.35, 11.517], ["Ni", 2.876, 6.11, 11.515], ["Ni", -0.005, 0.002, 11.514], ["Ni", 4.105, 3.771, 11.513], ["Ni", 6.711, 6.047, 19.939], ["Ni", 2.549, 2.238, 20.091], ["Ni", 0.418, 3.724, 19.937], ["Ni", 3.904, 0.082, 19.763], ["Si", 1.604, 0.144, 19.973], ["Si", 5.741, 3.914, 20.011], ["Si", 2.6, 4.513, 20.002], ["Si", 6.08, 0.797, 19.899], ["Ni", 2.878, 6.126, 21.638], ["Ni", 6.336, 2.338, 21.626], ["Ni", 4.114, 3.777, 21.634], ["Ni", 8.186, 7.511, 21.63], ["Si", 0.672, 5.261, 21.621], ["Si", 4.135, 1.495, 21.594], ["Si", 0.993, 2.094, 21.667], ["Si", 5.116, 5.951, 21.577], ["Ni", 6.706, 6.052, 23.279], ["Ni", 2.611, 2.278, 23.302], ["Ni", 0.377, 3.706, 23.299], ["Ni", 4.485, 7.477, 23.293], ["Si", 1.577, 0.15, 23.301], ["Si", 5.685, 3.939, 23.293], ["Si", 2.585, 4.543, 23.298], ["Si", 6.029, 0.782, 23.297], ["Ni", 2.875, 6.108, 24.961], ["Ni", 6.329, 2.348, 24.959], ["Ni", 4.104, 3.769, 24.962], ["Ni", -0.006, 0.0, 24.96], ["Si", 0.666, 5.269, 24.965], ["Si", 4.125, 1.503, 24.968], ["Si", 1.026, 2.128, 24.965], ["Si", 5.133, 5.896, 24.96], ["B", 3.739, 4.457, 18.236], ["B", 4.491, 1.537, 18.237], ["Ni", 0.072, -0.003, 18.237], ["B", 4.917, 3.297, 18.238], ["Si", 0.651, 5.265, 18.238], ["B", 3.299, 2.8, 18.238], ["Si", 5.195, 6.0, 18.237], ["Ni", 2.859, 6.178, 18.238], ["Si", 1.219, 2.137, 18.237], ["Ni", 6.546, 2.278, 18.237]]}, "run_times": ["r²SCAN relaxation of a bulk crystal, in our DFT code (8 atoms): 23 s on 16 vCPUs (AMD EPYC).", "r²SCAN relaxation of the bulk crystals on their common plane lattice, in our DFT code (8 atoms): 51 s on 16 vCPUs (AMD EPYC).", "search for the stack's forms with the learned potentials PET-MAD-XS and PET-MAD, 4 runs (114 to 122 atoms): 3,051 to 4,862 s each on 16 vCPUs (AMD EPYC, Intel Xeon).", "r²SCAN relaxation of the stack, in our DFT code, 12 runs (112 to 122 atoms): 279 to 703 s each on 16 vCPUs (AMD EPYC, AMD EPYC 9755, Intel Xeon, Intel Xeon 6975P-C).", "r²SCAN single point of a strained bulk crystal, in our DFT code (8 atoms): 81 s on 16 vCPUs (AMD EPYC).", "r²SCAN single point, in our DFT code, 3 runs (114 to 122 atoms): 512 to 1,159 s each on 32 vCPUs (AMD EPYC, AMD EPYC 9755).", "search for the weakest cut with the learned potentials PET-MAD-XS and PET-MAD, 2 runs (122 atoms): 236 to 435 s each on 16 vCPUs (AMD EPYC, Intel Xeon).", "r²SCAN relaxation of one of the parted halves, in our DFT code, 12 runs (55 to 67 atoms): 62 to 249 s each on 16 vCPUs (AMD EPYC, AMD EPYC 9755, Intel Xeon, Intel Xeon 6975P-C).", "r²SCAN single point, in our DFT code, 2 runs (56 to 66 atoms): 632 to 732 s each on 16 vCPUs (Intel Xeon).", "PBEsol relaxation of a bulk crystal, in our DFT code (8 atoms): 32 s on 16 vCPUs (AMD EPYC).", "PBEsol single point, in our DFT code, 2 runs (56 to 66 atoms): 232 to 328 s each on 16 vCPUs (AMD EPYC, Intel Xeon).", "RPBE relaxation of a bulk crystal, in our DFT code (8 atoms): 24 s on 16 vCPUs (AMD EPYC).", "RPBE single point, in our DFT code, 2 runs (56 to 66 atoms): 225 to 356 s each on 16 vCPUs (AMD EPYC, Intel Xeon).", "PBEsol single point, in our DFT code (122 atoms): 30 s on one H100.", "RPBE single point, in our DFT code (122 atoms): 26 s on one H100.", "r²SCAN transmission in our DFT code, 3 runs (210 to 218 atoms): 79 to 97 s each on one H100.", "PBEsol transmission in our DFT code (218 atoms): 57 s on one H100.", "LAK transmission in our DFT code (218 atoms): 134 s on one H100."]}